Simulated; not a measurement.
{"formula": "Mg3In6Sn2", "space_group": "P1", "property": "electric field gradients and quadrupole couplings", "method": {"name": "r²SCAN", "program": "dft", "known_error": "In our tests on 74 crystals, 83 quadrupole couplings of various elements lay typically 10% from the measured ones, and within 25% four times in five, though small ones can be far off."}, "notes": ["The gradients are for atoms at rest. Vzz is the tensor's principal value of largest size. A coupling is the size of eQVzz/h, for the isotope's tabulated quadrupole moment Q (Stone, IAEA, INDC(NDS)-0833, 2021). A site's number counts its element's sites in the structure's order.", "Spin–orbit coupling is left out, which can move the gradients at and beside In and Sn. In our tests it moved some heavy elements' by next to nothing, and Bi's in Bi₂Se₃ by over half.", "The remaining notes are on the crystal's structure and ground state.", "r²SCAN puts grey tin, the reference for Sn, about 0.1 eV per atom too far below white tin, the metal (against the real difference in Mehl et al., arXiv:2010.07168). So a metal's formation energy can be about 0.1 eV too high for each Sn atom, as our fit to measured intermetallics also finds, with a wide scatter. That changes its energy above the hull only where elemental Sn is a competing phase."], "caution": "Some of these results are doubtful; see the notes after them.", "structure": {"cell": {"a": 6.214, "b": 7.001, "c": 8.249, "alpha": 84.05, "beta": 108.17, "gamma": 125.09}, "sites": [["Mg", "1a", 0, 0, 0], ["Mg", "1a", 0.1871, 0.1793, 0.6742], ["Mg", "1a", 0.8015, 0.842, 0.3212], ["In", "1a", 0.2774, 0.8141, 0.6077], ["In", "1a", 0.306, 0.333, 0.3333], ["In", "1a", 0.5557, 0.474, 0.0187], ["In", "1a", 0.686, 0.677, 0.6646], ["In", "1a", 0.7579, 0.2495, 0.4114], ["In", "1a", 0.9706, 0.4196, 0.8346], ["Sn", "1a", 0.1781, 0.6982, 0.2321], ["Sn", "1a", 0.5103, 0.0083, -0.0137]], "relaxed_in": "r²SCAN", "starting_structure": "a calculated one from the Alexandria database"}, "values": {"sites": {"Mg1": {"Vzz_1e21_V_per_m2": -0.5, "asymmetry": 0.41, "isotope": "25Mg", "quadrupole_coupling_size_MHz": 2.43, "highest_NQR_line_MHz": 0.707}, "Mg2": {"Vzz_1e21_V_per_m2": 0.68, "asymmetry": 0.17, "isotope": "25Mg", "quadrupole_coupling_size_MHz": 3.26, "highest_NQR_line_MHz": 0.974}, "Mg3": {"Vzz_1e21_V_per_m2": 0.75, "asymmetry": 0.5, "isotope": "25Mg", "quadrupole_coupling_size_MHz": 3.63, "highest_NQR_line_MHz": 1.04}, "In1": {"Vzz_1e21_V_per_m2": 8.34, "asymmetry": 0.31, "Vzz_axis": "at 80° to its shortest bond (to Mg)", "isotope": "115In", "quadrupole_coupling_size_MHz": 156, "highest_NQR_line_MHz": 25.7}, "In2": {"Vzz_1e21_V_per_m2": 5.78, "asymmetry": 0.86, "Vzz_axis": "at 89° to its shortest bond (to Mg)", "isotope": "115In", "quadrupole_coupling_size_MHz": 108, "highest_NQR_line_MHz": 16.9}, "In3": {"Vzz_1e21_V_per_m2": -7.03, "asymmetry": 0.49, "Vzz_axis": "at 30° to its shortest bond (to Mg)", "isotope": "115In", "quadrupole_coupling_size_MHz": 131, "highest_NQR_line_MHz": 21.4}, "In4": {"Vzz_1e21_V_per_m2": 6.79, "asymmetry": 0.86, "Vzz_axis": "towards a neighbouring In", "isotope": "115In", "quadrupole_coupling_size_MHz": 127, "highest_NQR_line_MHz": 19.8}, "In5": {"Vzz_1e21_V_per_m2": -6.53, "asymmetry": 0.04, "Vzz_axis": "at 12° to its shortest bond (to In)", "isotope": "115In", "quadrupole_coupling_size_MHz": 122, "highest_NQR_line_MHz": 20.3}, "In6": {"Vzz_1e21_V_per_m2": 7.78, "asymmetry": 0.91, "Vzz_axis": "at 79° to its shortest bond (to In)", "isotope": "115In", "quadrupole_coupling_size_MHz": 145, "highest_NQR_line_MHz": 22.5}, "Sn1": {"Vzz_1e21_V_per_m2": -6.07, "asymmetry": 0.46}, "Sn2": {"Vzz_1e21_V_per_m2": -9.88, "asymmetry": 0.25}}}, "ground_state": {"method": "r²SCAN", "program": "dft", "energy_above_hull_meV_per_atom": 92, "magnetic_order": "none"}, "notes_on_the_results": {"notes": ["By Löwdin's projections, In1's p orbital along the axis of Vzz holds 0.57 electrons, and the two across it 0.72 each on average; In3's p orbital along the axis of Vzz holds 0.92 electrons, and the two across it 0.66 each on average; In6's p orbital along the axis of Vzz holds 0.54 electrons, and the two across it 0.68 each on average. These counts move charge from anions to cations, so they compare only between sites with like neighbours, and to about 0.03 electron. In our tests such counts followed large changes of a gradient, but not always those of about 10%.", "At Mg1, Mg2, Mg3, Sn1 and Sn2, a coarser mesh of k-points may change the gradient by up to a quarter, or by 0.04 × 10²¹ V/m² where it is small.", "Where the asymmetry is near 1, Vzz's sign and axis say little.", "The remaining notes are on the crystal's structure and ground state.", "The crystal's relaxation moved far from the starting structure."]}, "run_times": {"this_property": ["r²SCAN single point with electric field gradients, 2 runs (11 atoms): 32 s (320 k-points) and 55 s (720 k-points) on 16 vCPUs (AMD EPYC).", "r²SCAN single point (11 atoms, 384 k-points): 49 s on 16 vCPUs (AMD EPYC).", "Together these used 36 vCPU-minutes."]}}